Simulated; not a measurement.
{"formula": "NiMn3O8", "space_group": "R-3m", "property": "electric field gradients and quadrupole couplings", "method": {"name": "r²SCAN+U+rVV10 (U = 2.4 eV on Ni and 1.7 eV on Mn)", "program": "our DFT code", "known_error": "In our tests on 74 crystals, none a known magnet or with a U, 83 quadrupole couplings lay typically 10% from the measured ones, but small ones can be far off, and in four salts with nearly degenerate d orbitals Fe's Mössbauer splittings were mostly 1.6 to 3 times too large."}, "notes": ["The gradients are for atoms at rest. Vzz is the tensor's principal value of largest size. A coupling is the size of eQVzz/h, for the isotope's tabulated quadrupole moment Q (Stone, IAEA, INDC(NDS)-0833, 2021). A site's number counts its element's sites in the structure's order.", "The gradient at Ni is less sure than the known error says. In our repeats of gradients over 0.3 × 10²¹ V/m² that passed our other checks, our DFT code's and VASP's sizes differed by over a quarter at 17 of 48 sites of Ni and 12 of 44 of Ir, against 4% of all others.", "The gradients are those of the magnetic state, whose order, uneven filling of the orbitals or slight distortion can give a site a gradient or an asymmetry that the structure's symmetry forbids. Where it makes a site's atoms differ, the largest is given. An NQR line leaves out the hyperfine field of that order, which would split it.", "The remaining notes are on the crystal's structure and ground state.", "In our tests on oxides, the gap in r²SCAN with a U missed measured ones by 0.5 eV on average, and was about as often too wide as too narrow.", "r²SCAN+U+rVV10 can choose the wrong magnetic order, or give one to a crystal that really has none."], "caution": "The crystal's structure or ground state is in some doubt; see the notes after the results.", "values": {"sites": {"Ni": {"Vzz_1e21_V_per_m2": -3.51, "asymmetry": 0.0, "isotope": "61Ni", "quadrupole_coupling_size_MHz": 13.7, "highest_NQR_line_MHz": 6.87}, "Mn": {"Vzz_1e21_V_per_m2": 2.51, "asymmetry": 0.1, "Vzz_axis": "at 74° to its shortest bond (to O)", "isotope": "55Mn", "quadrupole_coupling_size_MHz": 20.0, "highest_NQR_line_MHz": 6.0}, "O1": {"Vzz_1e21_V_per_m2": -3.16, "asymmetry": 0.0, "isotope": "17O", "quadrupole_coupling_size_MHz": 1.95, "highest_NQR_line_MHz": 0.586}, "O2": {"Vzz_1e21_V_per_m2": 5.62, "asymmetry": 0.78, "isotope": "17O", "quadrupole_coupling_size_MHz": 3.48, "highest_NQR_line_MHz": 0.954}}}, "structure": {"cell": {"a": 5.685, "c": 13.224}, "sites": [["Ni", "3a", 0, 0, 0], ["Mn", "9e", 0.5, 0, 0], ["O", "6c", 0, 0, 0.2618], ["O", "18h", 0.1645, 0.8355, 0.0715]], "relaxed_in": "r²SCAN+U+rVV10 (U = 2.4 eV on Ni and 1.7 eV on Mn)", "starting_structure": "a calculated one from the Alexandria database"}, "ground_state": {"method": "r²SCAN+U+rVV10", "program": "our DFT code", "energy_above_hull_meV_per_atom": 130, "magnetic_order": "ferromagnetic", "kind_of_order_is_decided_in_this_method": false}, "notes_on_the_results": {"notes": ["Among the atoms of Mn, Vzz lies along 3 different directions.", "By Löwdin's projections, Mn's d orbitals hold 4.97 electrons, and dxy + dx²−y² − (dxz + dyz)/2 − dz² is −0.01, with z along the axis of Vzz. These counts move charge from anions to cations, so they compare only between sites with like neighbours, and to about 0.03 electron. A positive imbalance makes Vzz more positive, but uneven p orbitals, which aren't counted, often outweigh it.", "The remaining notes are on the crystal's structure and ground state.", "The magnetic order is undecided, since the lowest states are too close to rank with confidence.", "The gap depends on the order: in r²SCAN+U+rVV10 and on the same k-points, another state, with opposed spins and no net moment, has a gap that is 0.21 eV wider."]}, "run_times": {"this_property": ["Our DFT code, r²SCAN+U+rVV10 single point with electric field gradients (12 atoms, 400 k-points, spin-polarised): 21 s on 16 vCPUs (AMD EPYC).", "Our DFT code, r²SCAN+U+rVV10 single point (12 atoms, 400 k-points, spin-polarised): 20 s on 16 vCPUs (AMD EPYC).", "Together these used 11 vCPU-minutes."]}}